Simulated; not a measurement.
{"formula": "Nb2Rh2GaSb", "space_group": "I-42d", "property": "spin–orbit splittings at the band edges", "method": {"name": "r²SCAN with spin–orbit coupling", "program": "dft", "known_error": "In our tests on 11 semiconductors with no atom heavier than tellurium, r²SCAN's split-off energies were typically 5% under the measured ones (in Carrier and Wei, arXiv:cond-mat/0403409), while its gaps are usually too narrow, and its spin splittings have had only one test against measurement (Sakano et al., arXiv:1205.3005)."}, "notes": ["The bands, and so the gap, were made self-consistent with spin–orbit coupling, with no atom moved.", "The remaining notes are on the crystal's structure and ground state.", "In an intermetallic compound, boride, carbide or silicide of a transition metal, the gap in r²SCAN can be too wide as well as too narrow."], "caution": "Some of these results are doubtful; see the notes after them.", "values": {"r²SCAN_gap_without_the_coupling_eV": 0.51, "r²SCAN_gap_with_the_coupling_eV": 0.51, "valence_top_at": "Γ", "conduction_bottom_at": "Γ", "valence_spin_splitting_meV": 0, "valence_spin_splitting_coefficient_α_eV_Å": 0.06, "conduction_spin_splitting_meV": 0, "conduction_spin_splitting_coefficient_α_eV_Å": 0.07}, "structure": {"cell": {"a": 6.069, "c": 12.111}, "sites": [["Nb", "8c", 0, 0, 0.2441], ["Rh", "8d", 0.2461, 0.25, 0.125], ["Ga", "4a", 0, 0, 0], ["Sb", "4b", 0, 0, 0.5]], "relaxed_in": "r²SCAN", "starting_structure": "a calculated one from the Open Quantum Materials Database"}, "ground_state": {"method": "r²SCAN", "program": "dft", "energy_above_hull_meV_per_atom": 3, "magnetic_order": "none"}, "notes_on_the_results": {"notes": ["r²SCAN's gap with the coupling, 0.51 eV, is well under HSE06's with spin–orbit coupling, 0.90, which can make the spin splittings many times too large.", "Without the coupling, neither edge is a threefold level that lies clear of the other bands, so no split-off energy is given.", "Spins at the valence edge: the band's two branches lie within 1 meV of each other. Near Γ they part by 2αk, with a linear coefficient α of 0.06 eV Å across [0 0 1] and next to nothing along it. The two branches carry next to no spin.", "Spins at the conduction edge: the band's two branches lie within 1 meV of each other. Near Γ they part by 2αk, with a linear coefficient α of 0.07 eV Å across [0 0 1] and next to nothing along it. The spins turn the opposite way to k as k goes round the point, in Dresselhaus's pattern. Their component along any one axis makes up at most 50% of their squared length, with each direction of k weighted by its splitting squared. Rashba's pattern makes up 0% of the spins' squared length, with the same weights."]}, "run_times": {"this_property": ["r²SCAN+SOC single point with band energies (12 atoms, 75 k-points, with a search for the band edges over many further k-points): 44 s on 16 vCPUs (AMD EPYC)."]}}